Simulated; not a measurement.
{"property": "capture of carriers at a defect's level", "host": "monoclinic HfO₂", "formula": "HfO2", "space_group": "P2_1/c", "defect": "Li on a site of Hf", "symbol": "Li_Hf", "level": "(-2/-3)", "series": ["Capture at the levels of Li_Hf in monoclinic HfO₂", "Capture at the (-2/-3) level of Li_Hf in monoclinic HfO₂, alone and with a neighbouring defect", "Capture at the (-2/-3) level of defects on a site of Hf in monoclinic HfO₂", "Capture at the (-2/-3) level of Li on a cation's site, in several hosts"], "method": "Every value is calculated by DFT, and not measured, in our plane-wave PAW DFT code. Each is under its method's name: the screened hybrid HSE06; DD-r²SCAN, which is r²SCAN with a share of 1/ε∞ = 0.22 of unscreened exact exchange; the middle-range hybrid HISS; or plain r²SCAN, whose gap is too narrow. The cell has 144 sites, on r²SCAN's lattice, with one mean-value k-point and smooth cutoffs centred on 510 eV (HSE06 and HISS) and 540 eV (DD-r²SCAN and r²SCAN). Each charge's start came from a search of many sites, shapes and spins in r²SCAN and HSE06. HSE06 relaxed those starts. To find two states that a downhill path joins, one charge's structure is then given the other charge and relaxed. Each method relaxed both states at those spins, and followed each along the line through the minima, with closed shells kept unpolarised. Lower electronic states were searched for at both minima's structures, and not at the other points. The points take a looser SCF tolerance than the default, which moved a test's energy by under 0.2 meV. Where the carrier leaves its orbital on the defect, the difference of the two curves is extended as a straight line. Levels have Kumagai and Oba's correction (Phys. Rev. B 89, 195205), and count from that method's own band edges. The ions beyond the cell are added, as a second vibration that a point charge displaces, to the relaxation energies, Huang–Rhys factors, light, barriers and cross-sections. Cross-sections follow Alkauskas, Yan and Van de Walle (Phys. Rev. B 90, 075202), on each method's anharmonic curves. All take HSE06's electron–phonon coupling with the bands within 26 meV of the edge, uncorrected for the cell's charge, and a point charge's Sommerfeld factor at HSE06's harmonic mean mass. That analysis is by our own code. There is no spin–orbit coupling, dispersion term, vibrational entropy or narrowing of the gap by vibrations.", "lab_check": {"result": "This kind missed most of the marks that were set before it was compared with measurements. Only its levels passed. The figures are HSE06's, mostly for Si, Ge and GaN, and no gate oxide or silicon nitride was checked.", "levels": "Passed in HSE06 and DD-r²SCAN, and missed in the other two. 55 of 57 were found, and missed by 0.13 eV on average (10% of the gap), and by up to 0.67. DD-r²SCAN's missed by 0.13, HISS's by 0.18 and r²SCAN's by 0.28. Differences within a host missed by 0.14 eV, which is 90% of their mean size, though those over 0.2 eV had the right sign in 93% of pairs. The only three in oxides (Ga₂O₃ and ZnO) were all about 0.4 eV too shallow (34 to 71% of their depth). HSE06's gaps of GaN and AlN are 8% too narrow, and the other hybrids' 5 to 16% too wide. Oxides' gaps may be further off.", "relaxation_energies": "Missed. 20 were too large by 0.17 eV on average (53% of the measured mean), as an offset and not a factor, and the other hybrids' were larger still. In GaN about 0.07 eV of that comes from how the measured ones are defined. Changes within a host were good to 28%, and those over 0.1 eV had the right sign in 96% of pairs. Ten phonon energies were 37% too low, largely as they leave out the ions beyond the cell.", "light": "Missed. All 16 energies were too low, by 0.45 eV on average (17%; DD-r²SCAN's missed by 12% and HISS's by 11%) and by up to 1.3 in ZnO, though changes over 0.2 eV within a host all had the right sign. Ten widths in GaN were within 11% on average, but their order was unreliable.", "cross_sections": "Missed badly. 30 of 44 got a value. The 16 that release under three times their relaxation energy were off by a median factor of 10, and by up to 10⁵. The other 14 were off by a median factor of about 6,000, and by up to 10¹⁰ or more, nearly all too low, as were all 7 at attractive centres.", "barriers": "Missed. The cross-sections' own had a value for only 11, which missed by 0.02 eV on average, or as much as their size. Of the 16 classical barriers on the curves, 8 were under 0.1 eV, and the rest were 0.12 to 2.3 eV. So a high barrier or a small cross-section here doesn't show that the real capture is slow."}, "known_error": "A random sample, of 69 levels of 25 defects, was repeated in HSE06 in a cell about twice as large, at one k-point. In gaps over 2 eV the levels moved by 0.3% of the gap on average, the relaxation energies by 1.5% of their mean and the barriers by 5% of theirs. In narrower gaps those were 1.3%, 7% and 27%, the last mostly in a few cases. Cross-sections typically moved under twofold, but at worst by over 10⁵ (in Ge). By the later, fuller set of those repeats, about one in nine distances between the minima, and one in seven Huang–Rhys factors, moved by 10% or more. Searching 26 crossings in all coordinates changed their barriers by about 20% of their mean, and lowered 5 by over 0.1 eV. In a small cell, VASP's HSE06 repeated 172 sums of the two relaxation energies to 0.3% of their mean in the wider gaps, and to 0.5% in the narrower. In one more it ended in another electronic state, and was 55% higher. A barrier that rests on an extended curve is rough. Searching 47 defects again, with three times the random moves, found a state that was over 0.1 eV lower at 5 of their 154 stable charges (3%), all in oxides.", "definitions": "Q is the mass-weighted distance along the straight line from the higher charge's minimum (x = 0) to the lower's (x = 1). A charge's relaxation energy is its energy at the other's structure above its own minimum. Its phonon energy is from the cell's curvature along Q about that minimum, and its Huang–Rhys factor counts the phonons in its relaxation. A barrier on the curves is the least classical energy at which the two states meet, with the carrier at its band's edge. Tunnelling or a crossing off the line can make a real activation energy far lower, and a repulsive centre's field adds to it. Marcus's is (released − λ)²/4λ, for the mean relaxation energy λ, where the two are within twofold. A capture is inverted if it releases more than the final charge's relaxation energy. Light's energies are vertical ones, between the level and that band's edge. They're given where they lie in the gap and both charges keep the carrier on the defect, and don't show that it glows. A width is at half height, for a Gaussian. It takes one vibration along the line for all those in the cell, and so is narrower than they would give wherever soft and stiff ones both take part. A cross-section is for direct capture by many phonons alone, into one final structure, and is the coefficient over √(3kT/m), with the density-of-states mass. It leaves out capture through excited or hydrogen-like states, other vibrations, Auger capture and light, so a real one can be far larger. The carrier is taken to be in its band, though many oxides trap holes by themselves. A host's atom between the sites, with an empty site beside it, has sometimes just swung aside by about 1 Å, with its bonds whole. A small v is a vacancy.", "notes_with_values_in_HSE06_unless_they_name_another_method": ["In this host HSE06 traps a hole with no defect, about 0.11 eV from its band's edge. So a defect binds one only by as much as its level is deeper than that.", "Some of these results are doubtful; see the notes after them."], "band_gap_eV": {"HSE06": 5.72, "DD-r²SCAN": 6.58, "HISS": 6.58, "r²SCAN": 4.59}, "level_above_valence_band_eV": {"HSE06": 1.4, "DD-r²SCAN": 1.92, "HISS": 2.02, "r²SCAN": 0.68}, "distance_between_the_minima_u½Å": {"HSE06": 3.05, "DD-r²SCAN": 3.11, "HISS": 3.13, "r²SCAN": 2.69}, "longest_move_of_an_atom_Å": {"HSE06": 0.27, "DD-r²SCAN": 0.28, "HISS": 0.31, "r²SCAN": 0.2}, "part_of_each_relaxation_energy_from_ions_beyond_the_cell_eV": 0.28, "states": [{"charge": -2, "net_spin_μB": 1, "structure_in_HSE06": "One Li lies on a 7-fold site of Hf, with 6 O at 1.92 to 2.48 Å.", "relaxation_is_a_rough_one_from_an_extended_curve_in": "HSE06, DD-r²SCAN and r²SCAN", "relaxation_energy_eV": {"HSE06": 1.21, "DD-r²SCAN": 1.42, "HISS": 1.56, "r²SCAN": 0.76}, "phonon_energy_meV": {"HSE06": 31, "DD-r²SCAN": 32, "HISS": 33, "r²SCAN": 26}, "Huang_Rhys_factor": {"HSE06": 34.0, "DD-r²SCAN": 39.0, "HISS": 42.0, "r²SCAN": 21.0}}, {"charge": -3, "net_spin_μB": 0, "structure_in_HSE06": "One Li lies on a 7-fold site of Hf, with 5 O at 1.92 to 2.48 Å.", "relaxation_energy_eV": {"HSE06": 1.5, "DD-r²SCAN": 1.57, "HISS": 1.65, "r²SCAN": 1.21}, "phonon_energy_meV": {"HSE06": 35, "DD-r²SCAN": 36, "HISS": 37, "r²SCAN": 35}, "Huang_Rhys_factor": {"HSE06": 38.0, "DD-r²SCAN": 39.0, "HISS": 40.0, "r²SCAN": 30.0}}], "electron_capture": {"reaction": "Li_Hf(-2) + e⁻ → Li_Hf(-3)", "centre": "repulsive", "energy_released_eV": {"HSE06": 4.32, "DD-r²SCAN": 4.66, "HISS": 4.56, "r²SCAN": 3.9}, "Marcus's_barrier_eV": {"HSE06": 1.62, "DD-r²SCAN": 1.68, "HISS": 1.37, "r²SCAN": 2.16}, "emitted_light_eV": {"HSE06": 2.83, "DD-r²SCAN": 3.09, "HISS": 2.92, "r²SCAN": 2.69}, "its_width_at_0_K_eV": {"HSE06": 0.58, "DD-r²SCAN": 0.59, "HISS": 0.6, "r²SCAN": 0.57}, "absorbed_light_that_frees_the_carrier_eV": {"HISS": 6.12}, "doubts_on_the_cross_section": "The coupling along the line is very weak, as it is where symmetry forbids it, so other vibrations, or a band just past the edge, may carry the capture.", "direct_multiphonon_cross_section_at_300_K_cm²": {"HSE06": "under 1e-24", "DD-r²SCAN": "under 1e-24", "HISS": "under 1e-24", "r²SCAN": "under 1e-24"}, "in_HSE06": {"coupling_eV_per_u½Å": 0.0021, "coupling_taken_at": "Li_Hf(-2)", "Sommerfeld_factor_at_300_K": 0.00016}}, "hole_capture": {"reaction": "Li_Hf(-3) + h⁺ → Li_Hf(-2)", "centre": "attractive", "energy_released_eV": {"HSE06": 1.4, "DD-r²SCAN": 1.92, "HISS": 2.02, "r²SCAN": 0.68}, "barrier_rests_on_an_extended_curve_in": "HSE06, DD-r²SCAN, HISS and r²SCAN", "barrier_on_the_curves_eV": {"HSE06": 0.01, "DD-r²SCAN": 0.05, "HISS": 0.05, "r²SCAN": 0.0}, "Marcus's_barrier_eV": {"HSE06": 0.0, "DD-r²SCAN": 0.03, "HISS": 0.03, "r²SCAN": 0.02}, "emitted_light_eV": {"HISS": 0.46}, "absorbed_light_that_frees_the_carrier_eV": {"HSE06": 2.89, "DD-r²SCAN": 3.49, "HISS": 3.66, "r²SCAN": 1.9}, "doubts_on_the_cross_section": "A value over 1.4e-14 cm² passes what s-wave scattering allows at 300 K, so it only shows that the capture is very fast.", "direct_multiphonon_cross_section_at_300_K_cm²": {"HSE06": 3.1e-12, "DD-r²SCAN": 9.6e-13, "HISS": 1.2e-12, "r²SCAN": 3.2e-12}, "its_range_among_the_hybrids_in_decades": 0.5, "in_HSE06": {"coupling_eV_per_u½Å": 0.049, "coupling_taken_at": "Li_Hf(-2)", "Sommerfeld_factor_at_300_K": 45.0, "coefficient_at_300_K_cm³_per_s": 2.1e-05, "cross_section_cm²": {"150 K": 6.3e-12, "450 K": 2e-12}, "its_activation_energy_near_300_K_eV": -0.03}}, "agreement_between_methods": {"the_level_lies": {"in the gap's lower half": "HSE06, DD-r²SCAN, HISS and r²SCAN"}, "the_lower_barrier_on_the_curves_is": {"the hole's": "HSE06, DD-r²SCAN, HISS and r²SCAN"}, "the_electron's_capture_is": {"inverted": "HSE06, DD-r²SCAN, HISS and r²SCAN"}, "the_hole's_capture_is": {"inverted": "HSE06, DD-r²SCAN and HISS", "not inverted": "r²SCAN"}, "range_of_λ_among_the_hybrids_as_percent_of_its_mean": 17}, "atoms_in_HSE06": {"orbital_that_takes_the_carrier": "By Löwdin's projections at x = 0.5 and one k-point, which can make like atoms differ, it has 68% on O3 (mostly p), and 3% on the half of the atoms that is furthest from the defect.", "bonds_and_near_distances_that_change_most_Å_from_-2_to_-3": ["O4–Li1 2.192 → 2.483", "Hf2–O3 2.144 → 1.956", "Hf1–O3 2.211 → 2.026", "O3–Li1 2.172 → 1.992", "O5–Li1 2.252 → 2.378", "Hf2–O11 2.200 → 2.324"], "columns": "atom | place at x = 0, in Å from the defect's middle | move to x = 1, in Å | moments at x = 0 and 1, in μB | Bader charges likewise", "nearest_atoms": ["Li1 | 0.00 0.00 0.00 | 0.14 -0.21 -0.10 | 0.01 0.00 | 0.91 0.91", "O1 | 1.70 0.87 0.14 | 0.00 0.01 0.01 | 0.02 0.00 | -1.34 -1.35", "O2 | 0.65 -0.92 1.83 | -0.01 0.02 0.03 | 0.01 0.00 | -1.33 -1.34", "O3 | 1.09 -1.68 -0.85 | -0.03 -0.12 -0.03 | 0.83 0.00 | -0.81 -1.34", "O8 | 1.17 1.73 2.76 | 0.00 0.01 0.00 | 0.00 0.00 | -1.37 -1.37", "Hf1 | 0.27 -2.38 -2.78 | 0.05 0.04 0.09 | 0.01 0.00 | 2.76 2.75", "O9 | 1.50 -0.88 -3.43 | 0.02 0.01 -0.06 | 0.04 0.00 | -1.35 -1.37", "Hf2 | 2.86 -2.85 -0.58 | -0.14 0.06 -0.02 | 0.01 0.00 | 2.75 2.73", "O10 | 1.59 -4.25 0.15 | 0.05 -0.12 -0.02 | 0.03 0.00 | -1.35 -1.37", "O11 | 3.93 -3.87 1.05 | -0.01 0.00 0.02 | 0.00 0.00 | -1.41 -1.42"]}, "curves_in_HSE06": {"columns": "x | Q in u½Å | the cell's energy in eV above its own minimum, of Li_Hf(-2) | of Li_Hf(-3). Brackets mark a point that the curve leaves out, as one charge's electrons are changing their state there or before it, and a dash one that wasn't obtained.", "points": ["-1.56 | -4.75 | 2.614 | 6.901", "-1.15 | -3.51 | 1.405 | 4.997", "-0.75 | -2.30 | 0.601 | 3.437", "-0.37 | -1.12 | 0.142 | 2.172", "0.00 | 0.00 | 0.000 | 1.212", "0.25 | 0.76 | 0.065 | 0.704", "0.75 | 2.29 | 0.542 | 0.084", "1.00 | 3.05 | (0.798) | 0.000", "1.33 | 4.04 | (1.019) | 0.156", "1.63 | 4.97 | (1.478) | 0.620", "1.93 | 5.89 | – | 1.421", "2.23 | 6.81 | – | 2.624"]}, "host_crystal": {"primitive_cell_Å": ["5.1136 0.0000 -0.0068", "0.0000 5.1816 0.0000", "-0.8647 0.0000 5.2237"], "supercell_matrix": [[-1, 2, -1], [1, 2, 1], [2, -1, -1]], "nearest_image_Å": 12.4, "means_over_directions_in_r²SCAN": {"optical_permittivity": 4.55, "static_permittivity": 17.6, "mean_longitudinal_optical_phonon_meV": 83}, "masses_of_one_band_and_valley_in_HSE06": {"electron": {"density_of_states": 1.6, "harmonic_mean": 1.3}, "hole": {"density_of_states": 3.1, "harmonic_mean": 2.7}}}, "notes_on_the_results": {"notes_with_values_in_HSE06_unless_they_name_another_method": ["Li_Hf(-2) is never the lowest charge (a negative U), by at least 0.33 eV: -1 and -3 are equal at 1.73 eV from the valence band's edge."]}, "run_times": ["HSE06 relaxation and search for lower electronic states in our DFT code, 3 runs (144 atoms): 30 to 39 s each on one H200.", "HSE06 in our DFT code: both charges' relaxations, the points of both curves, and the searches for lower electronic states (144 atoms): 245 s on one H200.", "HSE06 relaxation of the perfect supercell, and band edges in the primitive cell, in our DFT code (144 atoms): 19 s on one H200.", "HSE06 electron–phonon couplings with the band edges in our DFT code (144 atoms): 181 s on one H200.", "DD-r²SCAN in our DFT code: both charges' relaxations, the points of both curves, and the searches for lower electronic states (144 atoms): 274 s on one H200.", "DD-r²SCAN relaxation of the perfect supercell, and band edges in the primitive cell, in our DFT code (144 atoms): 17 s on one H200.", "HISS in our DFT code: both charges' relaxations, the points of both curves, and the searches for lower electronic states (144 atoms): 272 s on one H200.", "HISS relaxation of the perfect supercell, and band edges in the primitive cell, in our DFT code (144 atoms): 49 s on one H200.", "r²SCAN in our DFT code: both charges' relaxations, the points of both curves, and the searches for lower electronic states (144 atoms): 1,135 s on 32 vCPUs (AMD EPYC).", "r²SCAN relaxation of the perfect supercell, and band edges in the primitive cell, in our DFT code (144 atoms): 20 s on 32 vCPUs (AMD EPYC)."]}